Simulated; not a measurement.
{"formula": "NiTi4(PO4)6", "space_group": "R-3", "property": "infrared spectrum", "method": {"name": "r²SCAN+U (U = 2.4 eV on Ni and 1.4 eV on Ti), from the harmonic vibrations at Γ and the Born charges, with those charges from Berry phases, and with the electronic permittivity in HSE06", "program": "dft", "known_error": "In our tests of r²SCAN on 200 measured infrared and Raman lines of 41 crystals, half of the frequencies were within 1.6% and nine in ten within 7%, soft ones worst, but no intensity was compared with a measurement; none of those tests was on a magnet."}, "notes": ["In our tests HSE06's electronic permittivity was 5% below the measured one in MnO, and 7 to 25% below PBEsol+U's in four oxides.", "By symmetry, the optical modes are 17Ag + 17Eg, seen in Raman spectra alone; and 17Au + 17Eu, seen in infrared spectra alone.", "Only a few kinds of bond are examined in naming a mode's motion, so it may also stretch others.", "The lines are at their harmonic, transverse frequencies. Stability away from Γ wasn't calculated. Intensities are areas, averaged over directions and for a mole of the formula as it's written. A relative one has the largest as 100, and is null where symmetry forbids the line. Brackets give the direction of the field that is absorbed. Only the main shares of the kinetic energy are given.", "The remaining notes are on the crystal's structure and ground state.", "In our tests on oxides of divalent Mn or Ni, the gap in r²SCAN with a U was mostly too narrow, by up to 1.8 eV.", "r²SCAN+U can choose the wrong magnetic order, or give one to a crystal that really has none."], "caution": "The crystal's structure or ground state is in some doubt; see the notes after the results.", "values": {"infrared_active_lines": 34, "strongest_line_cm-1": 939, "its_intensity_km_per_mol": 12329, "total_intensity_km_per_mol": 52641, "highest_polar_longitudinal_frequency_cm-1": 1297, "lines": [{"frequency_cm-1": 92, "symmetry": "Ag", "relative_intensity": null, "raman_active": true, "kinetic_energy": "O 100%", "motion": "turns PO₄ groups"}, {"frequency_cm-1": 95, "symmetry": "Eg", "relative_intensity": null, "raman_active": true, "kinetic_energy": "O 88%", "motion": "turns PO₄ groups"}, {"frequency_cm-1": 102, "symmetry": "Eu (⊥ c)", "relative_intensity": 0, "raman_active": false, "kinetic_energy": "O 85%"}, {"frequency_cm-1": 144, "symmetry": "Au (∥ c)", "relative_intensity": 0, "raman_active": false, "kinetic_energy": "O 84%", "motion": "turns PO₄ groups"}, {"frequency_cm-1": 148, "symmetry": "Eu (⊥ c)", "relative_intensity": 0, "raman_active": false, "kinetic_energy": "Ni 77%"}, {"frequency_cm-1": 149, "symmetry": "Eg", "relative_intensity": null, "raman_active": true, "kinetic_energy": "O 67%, Ti 17%, P 16%"}, {"frequency_cm-1": 151, "symmetry": "Ag", "relative_intensity": null, "raman_active": true, "kinetic_energy": "O 48%, Ti 30%, P 22%"}, {"frequency_cm-1": 161, "symmetry": "Au (∥ c)", "relative_intensity": 0, "raman_active": false, "kinetic_energy": "O 76%", "motion": "turns PO₄ groups"}, {"frequency_cm-1": 184, "symmetry": "Eg", "relative_intensity": null, "raman_active": true, "kinetic_energy": "O 54%, Ti 27%, P 19%"}, {"frequency_cm-1": 188, "symmetry": "Au (∥ c)", "relative_intensity": 0, "raman_active": false, "kinetic_energy": "O 75%, P 20%", "motion": "shifts PO₄ groups"}, {"frequency_cm-1": 192, "symmetry": "Eu (⊥ c)", "relative_intensity": 2, "raman_active": false, "kinetic_energy": "O 49%, Ti 37%"}, {"frequency_cm-1": 199, "symmetry": "Ag", "relative_intensity": null, "raman_active": true, "kinetic_energy": "O 50%, Ti 30%, P 20%"}, {"frequency_cm-1": 210, "symmetry": "Ag", "relative_intensity": null, "raman_active": true, "kinetic_energy": "O 79%"}, {"frequency_cm-1": 216, "symmetry": "Au (∥ c)", "relative_intensity": 3, "raman_active": false, "kinetic_energy": "O 50%, Ni 45%"}, {"frequency_cm-1": 216, "symmetry": "Eg", "relative_intensity": null, "raman_active": true, "kinetic_energy": "O 62%, Ti 21%, P 17%"}, {"frequency_cm-1": 226, "symmetry": "Eu (⊥ c)", "relative_intensity": 0, "raman_active": false, "kinetic_energy": "O 80%", "motion": "turns PO₄ groups"}, {"frequency_cm-1": 260, "symmetry": "Eg", "relative_intensity": null, "raman_active": true, "kinetic_energy": "O 82%"}, {"frequency_cm-1": 262, "symmetry": "Au (∥ c)", "relative_intensity": 0, "raman_active": false, "kinetic_energy": "O 74%"}, {"frequency_cm-1": 263, "symmetry": "Eu (⊥ c)", "relative_intensity": 8, "raman_active": false, "kinetic_energy": "O 77%, P 16%", "motion": "shifts PO₄ groups"}, {"frequency_cm-1": 265, "symmetry": "Ag", "relative_intensity": null, "raman_active": true, "kinetic_energy": "O 72%, Ti 21%"}, {"frequency_cm-1": 275, "symmetry": "Eg", "relative_intensity": null, "raman_active": true, "kinetic_energy": "O 86%", "motion": "turns PO₄ groups"}, {"frequency_cm-1": 287, "symmetry": "Eu (⊥ c)", "relative_intensity": 5, "raman_active": false, "kinetic_energy": "O 82%, Ti 17%", "motion": "turns PO₄ groups"}, {"frequency_cm-1": 291, "symmetry": "Ag", "relative_intensity": null, "raman_active": true, "kinetic_energy": "O 55%, Ti 38%"}, {"frequency_cm-1": 293, "symmetry": "Au (∥ c)", "relative_intensity": 7, "raman_active": false, "kinetic_energy": "O 58%, Ti 30%"}, {"frequency_cm-1": 316, "symmetry": "Ag", "relative_intensity": null, "raman_active": true, "kinetic_energy": "O 59%, Ti 37%"}, {"frequency_cm-1": 326, "symmetry": "Eu (⊥ c)", "relative_intensity": 39, "raman_active": false, "kinetic_energy": "O 59%, Ti 39%"}, {"frequency_cm-1": 349, "symmetry": "Au (∥ c)", "relative_intensity": 29, "raman_active": false, "kinetic_energy": "O 65%, Ti 29%", "motion": "stretches Ti–O"}, {"frequency_cm-1": 355, "symmetry": "Eg", "relative_intensity": null, "raman_active": true, "kinetic_energy": "O 64%, Ti 31%"}, {"frequency_cm-1": 361, "symmetry": "Eu (⊥ c)", "relative_intensity": 42, "raman_active": false, "kinetic_energy": "O 74%, Ti 23%"}, {"frequency_cm-1": 369, "symmetry": "Eg", "relative_intensity": null, "raman_active": true, "kinetic_energy": "O 67%, Ti 29%"}, {"frequency_cm-1": 370, "symmetry": "Eu (⊥ c)", "relative_intensity": 9, "raman_active": false, "kinetic_energy": "O 90%", "motion": "bends PO₄ groups"}, {"frequency_cm-1": 377, "symmetry": "Au (∥ c)", "relative_intensity": 1, "raman_active": false, "kinetic_energy": "O 49%, Ti 44%"}, {"frequency_cm-1": 377, "symmetry": "Ag", "relative_intensity": null, "raman_active": true, "kinetic_energy": "O 81%, P 17%"}, {"frequency_cm-1": 435, "symmetry": "Eu (⊥ c)", "relative_intensity": 1, "raman_active": false, "kinetic_energy": "O 91%", "motion": "bends PO₄ groups"}, {"frequency_cm-1": 438, "symmetry": "Au (∥ c)", "relative_intensity": 0, "raman_active": false, "kinetic_energy": "O 93%", "motion": "bends PO₄ groups"}, {"frequency_cm-1": 442, "symmetry": "Eg", "relative_intensity": null, "raman_active": true, "kinetic_energy": "O 76%, Ti 21%", "motion": "bends PO₄ groups"}, {"frequency_cm-1": 445, "symmetry": "Ag", "relative_intensity": null, "raman_active": true, "kinetic_energy": "O 90%", "motion": "bends PO₄ groups"}, {"frequency_cm-1": 450, "symmetry": "Ag", "relative_intensity": null, "raman_active": true, "kinetic_energy": "O 96%", "motion": "bends PO₄ groups"}, {"frequency_cm-1": 455, "symmetry": "Eg", "relative_intensity": null, "raman_active": true, "kinetic_energy": "O 91%", "motion": "bends PO₄ groups"}, {"frequency_cm-1": 478, "symmetry": "Au (∥ c)", "relative_intensity": 1, "raman_active": false, "kinetic_energy": "O 67%, Ti 31%"}, {"frequency_cm-1": 535, "symmetry": "Eg", "relative_intensity": null, "raman_active": true, "kinetic_energy": "O 62%, P 38%", "motion": "bends PO₄ groups"}, {"frequency_cm-1": 537, "symmetry": "Eu (⊥ c)", "relative_intensity": 0, "raman_active": false, "kinetic_energy": "O 60%, P 38%", "motion": "bends PO₄ groups"}, {"frequency_cm-1": 556, "symmetry": "Ag", "relative_intensity": null, "raman_active": true, "kinetic_energy": "O 60%, P 39%", "motion": "bends PO₄ groups"}, {"frequency_cm-1": 557, "symmetry": "Au (∥ c)", "relative_intensity": 1, "raman_active": false, "kinetic_energy": "O 56%, P 35%", "motion": "bends PO₄ groups"}, {"frequency_cm-1": 576, "symmetry": "Au (∥ c)", "relative_intensity": 2, "raman_active": false, "kinetic_energy": "O 53%, P 40%", "motion": "bends PO₄ groups"}, {"frequency_cm-1": 588, "symmetry": "Eu (⊥ c)", "relative_intensity": 4, "raman_active": false, "kinetic_energy": "O 51%, P 35%", "motion": "bends PO₄ groups"}, {"frequency_cm-1": 596, "symmetry": "Eg", "relative_intensity": null, "raman_active": true, "kinetic_energy": "O 60%, P 27%", "motion": "bends PO₄ groups"}, {"frequency_cm-1": 601, "symmetry": "Ag", "relative_intensity": null, "raman_active": true, "kinetic_energy": "O 54%, P 28%, Ti 18%", "motion": "bends PO₄ groups"}, {"frequency_cm-1": 630, "symmetry": "Au (∥ c)", "relative_intensity": 8, "raman_active": false, "kinetic_energy": "O 57%, P 41%", "motion": "bends PO₄ groups"}, {"frequency_cm-1": 651, "symmetry": "Eg", "relative_intensity": null, "raman_active": true, "kinetic_energy": "O 62%, P 28%", "motion": "bends PO₄ groups"}, {"frequency_cm-1": 668, "symmetry": "Eu (⊥ c)", "relative_intensity": 0, "raman_active": false, "kinetic_energy": "O 63%, P 26%", "motion": "bends PO₄ groups"}, {"frequency_cm-1": 690, "symmetry": "Ag", "relative_intensity": null, "raman_active": true, "kinetic_energy": "O 66%, P 22%", "motion": "bends PO₄ groups"}, {"frequency_cm-1": 939, "symmetry": "Eu (⊥ c)", "relative_intensity": 100, "raman_active": false, "kinetic_energy": "O 63%, P 37%", "motion": "stretches P–O antisymmetrically"}, {"frequency_cm-1": 939, "symmetry": "Eg", "relative_intensity": null, "raman_active": true, "kinetic_energy": "O 64%, P 36%", "motion": "stretches P–O antisymmetrically"}, {"frequency_cm-1": 966, "symmetry": "Eu (⊥ c)", "relative_intensity": 20, "raman_active": false, "kinetic_energy": "O 67%, P 33%", "motion": "stretches P–O antisymmetrically"}, {"frequency_cm-1": 966, "symmetry": "Eg", "relative_intensity": null, "raman_active": true, "kinetic_energy": "O 63%, P 36%", "motion": "stretches P–O antisymmetrically"}, {"frequency_cm-1": 993, "symmetry": "Au (∥ c)", "relative_intensity": 34, "raman_active": false, "kinetic_energy": "O 68%, P 31%", "motion": "stretches P–O antisymmetrically"}, {"frequency_cm-1": 1004, "symmetry": "Ag", "relative_intensity": null, "raman_active": true, "kinetic_energy": "O 64%, P 35%", "motion": "stretches P–O antisymmetrically"}, {"frequency_cm-1": 1046, "symmetry": "Eu (⊥ c)", "relative_intensity": 45, "raman_active": false, "kinetic_energy": "O 79%, P 20%", "motion": "stretches P–O"}, {"frequency_cm-1": 1052, "symmetry": "Eg", "relative_intensity": null, "raman_active": true, "kinetic_energy": "O 77%, P 21%", "motion": "stretches P–O"}, {"frequency_cm-1": 1067, "symmetry": "Au (∥ c)", "relative_intensity": 13, "raman_active": false, "kinetic_energy": "O 90%", "motion": "stretches P–O"}, {"frequency_cm-1": 1074, "symmetry": "Ag", "relative_intensity": null, "raman_active": true, "kinetic_energy": "O 74%, P 25%", "motion": "stretches P–O"}, {"frequency_cm-1": 1080, "symmetry": "Ag", "relative_intensity": null, "raman_active": true, "kinetic_energy": "O 82%, P 18%", "motion": "stretches P–O"}, {"frequency_cm-1": 1096, "symmetry": "Eg", "relative_intensity": null, "raman_active": true, "kinetic_energy": "O 77%, P 22%", "motion": "stretches P–O"}, {"frequency_cm-1": 1097, "symmetry": "Eu (⊥ c)", "relative_intensity": 31, "raman_active": false, "kinetic_energy": "O 75%, P 25%", "motion": "stretches P–O"}, {"frequency_cm-1": 1147, "symmetry": "Au (∥ c)", "relative_intensity": 13, "raman_active": false, "kinetic_energy": "O 72%, P 27%", "motion": "stretches P–O antisymmetrically"}, {"frequency_cm-1": 1219, "symmetry": "Ag", "relative_intensity": null, "raman_active": true, "kinetic_energy": "O 69%, P 31%", "motion": "stretches P–O antisymmetrically"}, {"frequency_cm-1": 1268, "symmetry": "Au (∥ c)", "relative_intensity": 6, "raman_active": false, "kinetic_energy": "O 67%, P 33%", "motion": "stretches P–O antisymmetrically"}]}, "structure": {"cell": {"a": 8.578, "c": 20.483}, "sites": [["Ni", "3a", 0, 0, 0], ["Ti", "6c", 0, 0, 0.1456], ["Ti", "6c", 0, 0, 0.3692], ["P", "18f", 0.0084, 0.2927, 0.7458], ["O", "18f", 0.0072, 0.1901, 0.6859], ["O", "18f", 0.0136, 0.1931, 0.8079], ["O", "18f", 0.0298, 0.8454, 0.9246], ["O", "18f", 0.0189, 0.1958, 0.4196]], "relaxed_in": "r²SCAN+U (U = 2.4 eV on Ni and 1.4 eV on Ti)", "starting_structure": "a calculated one from the Open Quantum Materials Database"}, "ground_state": {"method": "r²SCAN+U", "program": "dft", "energy_above_hull_meV_per_atom": 2, "magnetic_order": "ferromagnetic", "kind_of_order_is_decided_in_this_method": false}, "notes_on_the_results": {"notes": ["The Born charges, as means over directions and each element's atoms, are 2.34 for Ni, 5.76 for Ti, 4.66 for P and −2.22 for O. A line's dipole needn't follow from the mean Born charges, since their principal values run from 2.01 to 3.01 for Ni, from 3.68 to 5.50 for P and from −4.67 to −0.98 for O.", "The remaining notes are on the crystal's structure and ground state.", "The magnetic order is undecided, since the lowest states are too close to rank with confidence. The spins lie 8.4 Å or more apart and hardly couple, so they would be paramagnetic at all but the lowest temperatures."]}, "run_times": {"this_property": ["r²SCAN+U finite-difference Γ-point phonons with their ground state (35 atoms, 3×3×3 k-mesh, spin-polarised): 14 min on 16 vCPUs (Intel Xeon).", "r²SCAN+U single point with Berry-phase polarisation, 36 runs (35 atoms, 3×3×3 k-mesh, spin-polarised): 7 to 58 s each on 16 vCPUs, summing to 22 min.", "HSE06 single point (35 atoms, 9 k-points, spin-polarised): 31 s on 16 vCPUs (Intel Xeon).", "HSE06 DFPT permittivity and Born charges with their ground state (35 atoms, 9 k-points, further k-points of its own for the field's response, spin-polarised): 4.2 min on 32 vCPUs (Intel Xeon).", "Together these used 12 vCPU-hours."]}}